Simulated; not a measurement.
{"formula": "C9H11FN6O2", "space_group": "P-1", "property": "refractive index and optical absorption", "method": {"name": "r²SCAN+rVV10 by independent particles, moved to HSE06's gap, without excitons, local fields, phonons or spin–orbit coupling", "program": "dft", "known_error": "In our tests on three crystals of molecules or rare-gas atoms the refractive index was 6 to 9% too high, partly because their relaxed cells are denser than the measured ones."}, "notes": ["Local fields, which are strong in a molecule or a molecular ion, would lower the index most along its bonds, and can halve the birefringence, though they hardly changed a carbonate's.", "The onsets rest on HSE06's gap, which is too narrow in such crystals, and leave out excitons, which lower a real edge and so take back much of that error, or reverse it. In our two tests, that gap lay 0.3 and 0.4 eV above the measured edge of absorption.", "Coordinates of k are in the reciprocal axes of the conventional cell.", "The remaining notes are on the crystal's structure and ground state.", "In a crystal of molecules, the gap in r²SCAN+rVV10 was typically 35 to 45% narrower than by G₀W₀ in our tests."], "structure": {"cell": {"a": 4.336, "b": 10.149, "c": 12.439, "alpha": 76.25, "beta": 88.43, "gamma": 81.62}, "sites": [["C", "2i", 0.0156, 0.2048, 0.1585], ["C", "2i", 0.066, 0.8078, 0.9483], ["C", "2i", 0.0882, 0.6466, 0.3474], ["C", "2i", 0.1934, 0.2999, 0.1673], ["C", "2i", 0.2292, 0.3643, 0.9702], ["C", "2i", 0.3328, 0.842, 0.2586], ["C", "2i", 0.3608, 0.745, 0.4547], ["C", "2i", 0.4331, 0.8442, 0.3654], ["C", "2i", 0.4754, 0.7374, 0.5682], ["H", "2i", 0.0779, 0.7352, 0.178], ["H", "2i", 0.1421, 0.5136, 0.5933], ["H", "2i", 0.1803, 0.4441, 0.7393], ["H", "2i", 0.2576, 0.3178, 0.2454], ["H", "2i", 0.3024, 0.9042, 0.037], ["H", "2i", 0.2812, 0.7361, 0.6261], ["H", "2i", 0.3393, 0.9582, 0.8918], ["H", "2i", 0.3651, 0.3582, 0.4044], ["H", "2i", 0.4023, 0.1767, 0.4296], ["H", "2i", 0.4356, 0.4523, 0.0828], ["H", "2i", 0.4254, 0.0791, 0.6268], ["O", "2i", 0.3387, 0.4386, 0.8866], ["O", "2i", 0.3927, 0.9216, 0.17], ["N", "2i", 0.0436, 0.2721, 0.9612], ["N", "2i", 0.0801, 0.4495, 0.6648], ["N", "2i", 0.1545, 0.7405, 0.2555], ["N", "2i", 0.1898, 0.6459, 0.4475], ["N", "2i", 0.2524, 0.8958, 0.9588], ["N", "2i", 0.2986, 0.3791, 0.0739], ["F", "2i", 0.0956, 0.8772, 0.7519]], "relaxed_in": "r²SCAN+rVV10", "starting_structure": "a measured one from the Crystallography Open Database"}, "values": {"refractive_index_at_long_wavelengths": 1.75, "electronic_permittivity": 3.06, "refractive_index_at_589_nm": 1.79, "refractive_index_at_589_nm_by_polarisation": {"at 43° from a": 1.47, "at 15° from c": 1.84, "at 38° from b": 2.02}, "birefringence_at_long_wavelengths": 0.489, "birefringence_at_589_nm": 0.551, "abbe_number": 22, "onset_of_direct_absorption_at_1_per_μm_eV": 4.26, "onset_above_band_gap_eV": 0.03, "onset_of_direct_absorption_at_10_per_μm_eV": 4.4, "direct_absorption_at_589_nm_per_μm": 0, "efficiency_of_an_ideal_solar_cell_0.5_μm_thick_by_direct_absorption_percent": 0.0}, "ground_state": {"method": "r²SCAN+rVV10", "program": "dft", "energy_above_hull_meV_per_atom": 151, "magnetic_order": "none"}, "notes_on_the_results": {"notes": ["Every transition is moved up by 0.83 eV, which makes the least direct gap 4.23 eV, as in HSE06. That is also its band gap.", "The transition across r²SCAN+rVV10's least direct gap, at the zone-boundary point k = (0.5, 0, 0), is weak: its Kane energy 2|p|²/m is 0.07 eV, as a mean over polarisations. The first transition at that point whose mean Kane energy is 1 eV or more lies 0.15 eV higher.", "Some polarisation reaches 1 per μm at 4.25 eV, and at 4.41 eV all of them do, a spread of 0.17 eV. The first polarisation lies at 48° from b and the last at 46° from a, 82° apart.", "Up to 11 eV, the mean ε₂, smoothed by 0.1 eV, has peaks of 3.9 at 5.0 eV, 2.8 at 6.0 eV and 3.7 at 7.2 eV.", "The remaining notes are on the crystal's structure and ground state.", "Its volume ends 6% smaller than in the measured structure from which it began. The calculation leaves out thermal and zero-point expansion."]}, "run_times": {"this_property": ["HSE06 single point with band energies (58 atoms, 12 k-points, bands at 5 k-points): 22 s on 16 vCPUs (AMD EPYC).", "r²SCAN+rVV10 single point with independent-particle optics (58 atoms, 36 k-points, 229 bands, k·p interpolation between the k-points): 32 s on 16 vCPUs (AMD EPYC).", "r²SCAN+rVV10 single point with independent-particle optics (58 atoms, 36 k-points, 1 k-point for the optics, 80 empty bands): 55 s on 16 vCPUs (Intel Xeon).", "Together these used 29 vCPU-minutes."]}}